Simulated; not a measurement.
{"formula": "RuIr5Ga4", "space_group": "P4/mmm", "property": "plasma frequency and Fermi velocity", "method": {"name": "r²SCAN", "program": "The DFT code and BoltzTraP2 26.3.1", "known_error": "In our tests on 28 metals, its plasma frequencies missed the measured ones by 13% in the median and were mostly too high, most of all in the magnets Fe and FeSn, at 1.7 and 2.6 times the measured."}, "notes": ["BoltzTraP2 interpolated the bands from 972 irreducible k-points. The sums over the Fermi surface are at 300 K, without spin–orbit coupling. The plasma frequency is Drude's, unscreened. All electrons are taken to have one mean free path λ, which isn't calculated. Correlations that make electrons heavier are left out."], "structure": {"cell": {"a": 2.84, "c": 17.252}, "sites": [["Ru", "1a", 0, 0, 0], ["Ir", "1d", 0.5, 0.5, 0.5], ["Ir", "2h", 0.5, 0.5, 0.1048], ["Ir", "2h", 0.5, 0.5, 0.3044], ["Ga", "2g", 0, 0, 0.2063], ["Ga", "2g", 0, 0, 0.4022]], "relaxed_in": "r²SCAN", "starting_structure": "a calculated one from the Alexandria database"}, "values": {"plasma_frequency_eV": 5.46, "rms_fermi_velocity_1e5_m_per_s": 5.84, "resistivity_times_mean_free_path_1e-16_ohm_m2": 10.6, "lowest_plasma_frequency_eV": 5.37, "highest_plasma_frequency_eV": 5.5, "resistivity_times_mean_free_path_along_best_axis_1e-16_ohm_m2": 10.6, "resistivity_times_mean_free_path_along_worst_axis_1e-16_ohm_m2": 10.8}, "ground_state": {"method": "r²SCAN", "program": "dft", "energy_above_hull_meV_per_atom": 88, "magnetic_order": "none"}, "notes_on_the_results": {"notes": ["The plasma frequency is 5.50 eV in the ab plane and 5.37 along c, with a root mean square of 5.46. On their own k-mesh, these sums have 0.47 states per eV and atom at the Fermi level.", "The resistivity times λ is 10.6 × 10⁻¹⁶ Ω m² in the ab plane and 10.8 along c, with a harmonic mean of 10.6."]}, "run_times": {"this_property": ["r²SCAN single point with band energies (10 atoms, 392 k-points, bands at 70 k-points): 34 s on 4 vCPUs (Intel Xeon).", "r²SCAN single point with band energies, 6 runs (10 atoms, 392 k-points): from 6 s (bands at 162 k-points) to 29 s (bands at 320 k-points) on 16 vCPUs, summing to 2.0 min.", "BoltzTraP2, band interpolation and Boltzmann transport, 4 runs (10 atoms, 16 bands): from 8 s (70 irreducible k-points) to 19 s (972 irreducible k-points) on 4 vCPUs (AMD EPYC), summing to 50 s.", "Together these used 37 vCPU-minutes."]}}